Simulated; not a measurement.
{"formula": "LaAu10Bi", "space_group": "Pmmm", "property": "Mössbauer parameters", "of": {"nucleus": "197Au"}, "method": {"name": "r²SCAN", "program": "dft", "known_error": "Those of linear gold(I) were 11 to 38% too small, and those of square-planar gold(III) up to 1.9 mm/s off, most of all where the measured one is near zero."}, "notes": ["Spin–orbit coupling is left out, which can move the gradients at and beside Au and Bi. In our tests it moved some heavy elements' by next to nothing, and Bi's in Bi₂Se₃ by over half.", "Where the asymmetry is near 1, the signs and Vzz's axis say little."], "values": {"sites": {"Au1": {"isomer_shift_mm_per_s": null, "quadrupole_splitting_mm_per_s": 1.93, "Vzz_1e21_V_per_m2": 15.8, "asymmetry": 1.0}, "Au2": {"isomer_shift_mm_per_s": null, "quadrupole_splitting_mm_per_s": 3.01, "Vzz_1e21_V_per_m2": 24.6, "asymmetry": 0.99}, "Au3": {"isomer_shift_mm_per_s": null, "quadrupole_splitting_mm_per_s": -2.49, "Vzz_1e21_V_per_m2": -22.9, "asymmetry": 0.39, "Vzz_axis": "along a"}, "Au4": {"isomer_shift_mm_per_s": null, "quadrupole_splitting_mm_per_s": -2.63, "Vzz_1e21_V_per_m2": -23.9, "asymmetry": 0.46, "Vzz_axis": "along a"}, "Au5": {"isomer_shift_mm_per_s": null, "quadrupole_splitting_mm_per_s": -2.57, "Vzz_1e21_V_per_m2": -21.2, "asymmetry": 0.95, "Vzz_axis": "at 28° to its shortest bond (to Au)"}}}, "structure": {"cell": {"a": 4.638, "b": 5.613, "c": 9.658}, "sites": [["La", "1a", 0, 0, 0], ["Au", "1d", 0.5, 0, 0.5], ["Au", "1f", 0.5, 0.5, 0], ["Au", "2q", 0, 0, 0.3374], ["Au", "2r", 0, 0.5, 0.1727], ["Au", "4v", 0.5, 0.244, 0.2429], ["Bi", "1g", 0, 0.5, 0.5]], "relaxed_in": "r²SCAN", "starting_structure": "a calculated one from the Alexandria database"}, "ground_state": {"method": "r²SCAN", "program": "dft", "energy_above_hull_meV_per_atom": 51, "magnetic_order": "none"}, "notes_on_the_results": {"notes": ["The parameters are for atoms at rest. Velocities are for the γ ray of 77.3 keV. The splitting has the sign of eQVzz, for the ground level's tabulated quadrupole moment Q of +547 mb (Stone, IAEA, INDC(NDS)-0833, 2021). A site's number counts its element's sites in the structure's order.", "At Au1 the isomer shift comes out as +0.07 mm/s.", "At Au1 the asymmetry is so near 1 that the quadrupole splitting and Vzz have no sign.", "At Au2 the isomer shift comes out as +0.90 mm/s.", "At Au2 the asymmetry is so near 1 that the quadrupole splitting and Vzz have no sign.", "At Au3 the isomer shift comes out as +0.96 mm/s.", "At Au4 the isomer shift comes out as +1.73 mm/s.", "At Au5 the isomer shift comes out as +0.75 mm/s.", "By Löwdin's projections in the DFT code, Au2's d orbitals hold 9.72 electrons, and dxy + dx²−y² − (dxz + dyz)/2 − dz² is −0.01, with z along the axis of Vzz; Au3's d orbitals hold 9.73 electrons, and dxy + dx²−y² − (dxz + dyz)/2 − dz² is 0.00, with z along the axis of Vzz; Au4's d orbitals hold 9.70 electrons, and dxy + dx²−y² − (dxz + dyz)/2 − dz² is 0.00, with z along the axis of Vzz. These counts move charge from anions to cations, so they compare only between sites with like neighbours, and to about 0.03 electron. A positive imbalance makes Vzz more positive, but uneven p orbitals, which aren't counted, often outweigh it.", "The isomer shift is against a source in Pt, from the density at the nucleus by a straight line that is fitted to the measured shifts of 12 sites. It misses those by nearly a fifth of their range, so the shift isn't given as a value."]}, "run_times": {"this_property": ["r²SCAN single point with electric field gradients (12 atoms, 770 k-points): 2.0 min on 4 vCPUs (Intel Xeon).", "r²SCAN single point with electric field gradients on a coarser k-mesh as a check (12 atoms, 378 k-points): 63 s on 4 vCPUs (Intel Xeon).", "r²SCAN single point (12 atoms, 378 k-points): 37 s on 16 vCPUs (Intel Xeon).", "Together these used 22 vCPU-minutes."]}}